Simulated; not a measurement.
{"formula": "Am2Sn2O7", "space_group": "Fd-3m", "property": "band gap", "method": {"name": "HSE06, without phonons or spin–orbit coupling", "program": "our DFT code", "known_error": "We have no test on such magnets, and in our tests on four magnetic dioxides of actinides HSE06 missed the measured gap by 0.3 eV on average."}, "notes": ["With americium this gap may depend on the code: in our one test, of its diiodide, VASP's was 0.4 eV narrower than our DFT code's.", "HSE06 with spin–orbit coupling isn't set up here for magnets.", "Spin–orbit coupling, which is left out, splits a partly filled f shell, and may change this gap markedly.", "The remaining notes are on the crystal's structure and ground state.", "Nearly all the compounds of Am from which the hull is built are copies of like elements' compounds, so a missing competing phase is likelier than usual.", "A partly filled 5f shell has several states in r²SCAN, and a calculation can end in one that is up to 0.1 eV per atom above the lowest, with another gap and another ranking of the magnetic orders. In our tests against measurement, r²SCAN bound trivalent americium too weakly, by about 0.8 eV for each Am atom, and tetravalent by 0.4. So it can make americium divalent where it really isn't.", "The ground state's moments on americium are the spins alone, without the orbital moments that spin–orbit coupling brings. In trivalent americium, the usual kind, the orbital moment cancels the spin, so americium may really have no moment.", "r²SCAN puts the filled 5f levels of americium too high and the empty ones too low, so the real gap may be much wider than r²SCAN's, as it was by 1.5 to 2 eV in our tests of three dioxides.", "The ground state's two gaps alone don't show whether spin–orbit coupling has inverted the bands.", "r²SCAN can choose the wrong magnetic order, or give one to a crystal that really has none."], "structure": {"origin_choice": 2, "cell": {"a": 10.571}, "sites": [["Am", "16c", 0, 0, 0], ["Sn", "16d", 0.5, 0.5, 0.5], ["O", "8a", 0.125, 0.125, 0.125], ["O", "48f", 0.4165, 0.125, 0.125]], "relaxed_in": "r²SCAN", "starting_structure": "a guess, made by putting other elements into another crystal's structure, with its cell estimated from like compounds, by learned potentials and a fit to DFT's volumes"}, "values": {"band_gap_eV": 2.5, "gap_type": "direct", "valence_top_at": "Γ", "conduction_bottom_at": "Γ", "least_direct_gap_eV": 2.5, "band_gap_with_spin_orbit_eV": null}, "ground_state": {"method": "r²SCAN", "program": "our DFT code", "energy_above_hull_meV_per_atom": 0, "band_gap_eV": 0.43, "band_gap_with_spin_orbit_eV": 0.27, "magnetic_order": "ferromagnetic"}, "notes_on_the_results": {"notes": ["Both edges belong to the majority spin."]}, "run_times": {"this_property": ["Our DFT code, HSE06 single point with band energies, 2 runs (22 atoms, 3×3×3 k-mesh, bands at 4 k-points, spin-polarised): 2.8 to 3.1 min each on 16 vCPUs (Intel Xeon).", "Our DFT code, PBEsol+U single point, 2 runs (22 atoms, 2×2×2 k-mesh, spin-polarised): 19 to 21 s each on 4 vCPUs (Intel Xeon).", "Our DFT code, PBEsol+U search for the lowest filling of the orbitals (22 atoms, 2×2×2 k-mesh, spin-polarised, light settings): 10 s on 4 vCPUs (Intel Xeon).", "Together these used 98 vCPU-minutes."]}}